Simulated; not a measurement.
{"formula": "Mg6In5Ga", "space_group": "C2/m", "property": "electric field gradients and quadrupole couplings", "method": {"name": "r²SCAN", "program": "dft", "known_error": "In our tests on 74 crystals, 83 quadrupole couplings of various elements lay typically 10% from the measured ones, and within 25% four times in five, though small ones can be far off."}, "notes": ["The gradients are for atoms at rest. Vzz is the tensor's principal value of largest size. A coupling is the size of eQVzz/h, for the isotope's tabulated quadrupole moment Q (Stone, IAEA, INDC(NDS)-0833, 2021). A site's number counts its element's sites in the structure's order.", "Spin–orbit coupling is left out, which can move the gradients at and beside In. In our tests it moved some heavy elements' by next to nothing, and Bi's in Bi₂Se₃ by over half."], "caution": "The crystal's structure or ground state is in some doubt; see the notes after the results.", "structure": {"cell": {"a": 9.663, "b": 9.98, "c": 5.747, "beta": 101.56}, "sites": [["Mg", "4i", 0.2538, 0, 0.7421], ["Mg", "8j", 0.2458, 0.3372, 0.7477], ["In", "2a", 0, 0, 0], ["In", "4g", 0, 0.3347, 0], ["In", "4h", 0, 0.1694, 0.5], ["Ga", "2d", 0, 0.5, 0.5]], "relaxed_in": "r²SCAN", "starting_structure": "a calculated one from the Alexandria database"}, "values": {"sites": {"Mg1": {"Vzz_1e21_V_per_m2": -0.35, "asymmetry": 0.07, "isotope": "25Mg", "quadrupole_coupling_size_MHz": 1.68, "highest_NQR_line_MHz": 0.503}, "Mg2": {"Vzz_1e21_V_per_m2": -0.35, "asymmetry": 0.16, "isotope": "25Mg", "quadrupole_coupling_size_MHz": 1.7, "highest_NQR_line_MHz": 0.509}, "In1": {"Vzz_1e21_V_per_m2": -13.9, "asymmetry": 0.02, "isotope": "115In", "quadrupole_coupling_size_MHz": 260, "highest_NQR_line_MHz": 43.2}, "In2": {"Vzz_1e21_V_per_m2": -14.2, "asymmetry": 0.05, "isotope": "115In", "quadrupole_coupling_size_MHz": 264, "highest_NQR_line_MHz": 44.1}, "In3": {"Vzz_1e21_V_per_m2": -14.0, "asymmetry": 0.02, "isotope": "115In", "quadrupole_coupling_size_MHz": 262, "highest_NQR_line_MHz": 43.6}, "Ga": {"Vzz_1e21_V_per_m2": -8.18, "asymmetry": 0.02, "Vzz_axis": "at 38° to its shortest bond (to Mg)", "isotope": "69Ga", "quadrupole_coupling_size_MHz": 33.8, "highest_NQR_line_MHz": 16.9}}}, "ground_state": {"method": "r²SCAN", "program": "dft", "energy_above_hull_meV_per_atom": 40, "magnetic_order": "none"}, "notes_on_the_results": {"notes": ["By Löwdin's projections, Ga's p orbital along the axis of Vzz holds 1.23 electrons, and the two across it 0.71 each on average. These counts move charge from anions to cations, so they compare only between sites with like neighbours, and to about 0.03 electron. In our tests such counts followed large changes of a gradient, but not always those of about 10%.", "At Mg1, Mg2, In1, In2 and In3, a coarser mesh of k-points may change the gradient by up to a quarter, or by 0.04 × 10²¹ V/m² where it is small.", "The remaining notes are on the crystal's structure and ground state.", "Another structure of this formula, one from Alexandria in space group Cmmm, lies 26 meV per atom below the crystal."]}, "run_times": {"this_property": ["r²SCAN single point with electric field gradients, 2 runs (12 atoms): 12 s (320 k-points) and 33 s (768 k-points) on 16 vCPUs (Intel Xeon).", "r²SCAN single point (12 atoms, 336 k-points): 25 s on 16 vCPUs (Intel Xeon).", "Together these used 19 vCPU-minutes."]}}